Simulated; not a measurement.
{"formula": "ZrTiCo2Ir2Zn2", "space_group": "P-4m2", "property": "relaxed structure and formation energy", "method": {"name": "r²SCAN", "program": "dft", "known_error": "On magnetic metals in our tests, it missed measured formation enthalpies by 0.08 eV per atom and volumes by 2% on average. Its competing phases and elements may have used any of our builds. Put on one zero, their energies agreed within 0.13 meV per atom in nine of ten, but about one magnetic run in fifty ended in another state."}, "notes": ["A learned potential took the relaxation's first steps, and DFT finished it. No distortion of lower symmetry was looked for, except any that an order of spins or orbitals brings, so the crystal may be unstable against one.", "The values with spin–orbit coupling rest on a further run, with no atom moved and the spins started along c. All the others leave it out.", "The hull is built from a list of measured and predicted phases of these elements, in the same method. Most of those were relaxed by a learned potential and then loosely by DFT, which in a few left the potential's cell as it was.", "In our tests the cohesive energies of 22 transition metals missed by 0.4 eV per atom on average, and a compound carries its elements' errors in proportion.", "The states at the Fermi level are averaged over about 0.1 eV.", "A label such as Zn1 counts that element's sites, in the structure's order.", "Our list of phases has no other structure of this formula, so none was compared.", "r²SCAN puts the magnetic metals Cr, Fe and Co too low in energy beside many of their compounds, so one that has been made can seem unstable, most of all where that element is among its competing phases. In our tests, the formation energies of CoSb, Co₂P, Zr₂Co, HfCo₂, FeGe, FeSi and Cr₃Si lay about 0.1 to 0.2 eV per atom above measured ones, but those of Pt's alloys with Cr or Fe (CrPt₃, FePt, FePt₃ and Fe₃Pt) lay about as far below.", "r²SCAN can give a metal moments that are too large, or that the real one lacks, and can choose the wrong order."], "values": {"formation_energy_eV_per_atom": -0.511, "energy_above_hull_meV_per_atom": 67, "cohesive_energy_eV_per_atom": 5.14, "band_gap_eV": 0.0, "states_at_fermi_level_per_eV_per_atom": 0.28, "unenhanced_sommerfeld_coefficient_mJ_per_K2_per_mol_of_atoms": 0.66, "density_g_per_cm3": 11.33, "volume_Å3_per_atom": 14.14, "magnetic_order": "antiferromagnetic", "kind_of_order_is_decided_in_this_method": true, "net_moment_μB_per_formula_unit": 0.0, "formation_energy_with_spin_orbit_eV_per_atom": -0.504, "band_gap_with_spin_orbit_eV": 0.0, "states_at_fermi_level_with_spin_orbit_per_eV_per_atom": 0.28, "dimensions_of_bonding": 3, "is_polar": false, "nearest_neighbours_Å": {"Co–Zn": 2.59, "Ir–Zn": 2.59, "Ti–Co": 2.59, "Ti–Ir": 2.59, "Zr–Ir": 2.69}, "neighbours": {"Zr": "4 Ir at 2.69 Å, 4 Co at 2.69 Å and 6 Zn (4 at 3.00 and 2 at 3.14 Å)", "Ti": "4 Co at 2.59 Å, 4 Ir at 2.59 Å and 4 Zn at 3.00 Å", "Co": "2 Ti at 2.59 Å, 4 Zn (2 at 2.59 and 2 at 2.69 Å), 2 Zr at 2.69 Å and 5 Ir (1 at 2.97 and 4 at 3.00 Å)", "Ir": "2 Ti at 2.59 Å, 4 Zn (2 at 2.59 and 2 at 2.69 Å), 2 Zr at 2.69 Å and 5 Co (1 at 2.97 and 4 at 3.00 Å)", "Zn1": "4 Ir at 2.69 Å, 4 Co at 2.69 Å and 4 Zr at 3.00 Å", "Zn2": "4 Co at 2.59 Å, 4 Ir at 2.59 Å, 4 Ti at 3.00 Å and 2 Zr at 3.14 Å"}, "lowest_mixture_of_other_formulas": [{"formula": "TiCoIrZn", "space_group": "F-43m", "share_of_atoms": 0.5, "formation_energy_eV_per_atom": -0.549, "structure_is_from": "Alexandria"}, {"formula": "ZrIrZn", "space_group": "Cmcm", "share_of_atoms": 0.375, "formation_energy_eV_per_atom": -0.81, "structure_is_from": "Alexandria"}, {"formula": "Co", "share_of_atoms": 0.125}], "energy_above_that_mixture_meV_per_atom": 67}, "structure": {"cell": {"a": 4.247, "c": 6.272}, "sites": [["Zr", "1a", 0, 0, 0], ["Ti", "1c", 0.5, 0.5, 0.5], ["Co", "2g", 0, 0.5, 0.264], ["Ir", "2g", 0, 0.5, 0.7368], ["Zn", "1b", 0.5, 0.5, 0], ["Zn", "1d", 0, 0, 0.5]], "relaxed_in": "r²SCAN", "before_relaxation": {"source": "a calculated one from the Open Quantum Materials Database", "space_group": "P-4m2", "cell": {"a": 4.285, "c": 6.177}, "sites": [["Zr", "1a", 0, 0, 0], ["Ti", "1c", 0.5, 0.5, 0.5], ["Co", "2g", 0, 0.5, 0.2635], ["Ir", "2g", 0, 0.5, 0.7361], ["Zn", "1b", 0.5, 0.5, 0], ["Zn", "1d", 0, 0, 0.5]]}}, "notes_on_the_results": {"notes": ["The formation energy is relative to ω-Zr (lower in r²SCAN than its usual form), ω-Ti (lower in r²SCAN than its usual form), ferromagnetic fcc Co (lower in r²SCAN than its usual form), fcc Ir and hcp Zn.", "Its electrons could fill whole bands, but these overlap the next by at least 0.84 eV."]}, "run_times": {"relaxation_and_ground_state": ["The learned potential PET-OMat, first guess at the structure, which DFT may not use (8 atoms): 12 s on 4 vCPUs (AMD EPYC).", "r²SCAN single point (8 atoms, 96 k-points, spin-polarised): 30 s on 4 vCPUs (AMD EPYC).", "r²SCAN relaxation, 4 runs (spin-polarised): from 19 s (8 atoms, 360 k-points, 5 steps) to 74 s (16 atoms, 384 k-points, 4 steps) on 16 vCPUs (AMD EPYC), summing to 2.7 min.", "r²SCAN single point, 8 runs: from 10 s (8 atoms, 256 k-points, light settings) to 55 s (16 atoms, 128 k-points, spin-polarised, light settings) on 4 vCPUs (AMD EPYC), summing to 4.0 min.", "r²SCAN single point, 8 runs (16 atoms, spin-polarised): from 15 s (128 k-points, light settings) to 66 s (384 k-points) on 16 vCPUs, summing to 4.0 min.", "r²SCAN single point with band energies (16 atoms, 384 k-points, bands at 294 k-points, spin-polarised): 1.8 min on 16 vCPUs (AMD EPYC).", "r²SCAN single point with density of states (16 atoms, 105 k-points, 840-point k-mesh for the density of states, spin-polarised): 57 s on 16 vCPUs (AMD EPYC).", "r²SCAN+SOC single point with density of states (16 atoms, 105 k-points, 840-point k-mesh for the density of states): 2.2 min on 16 vCPUs (AMD EPYC).", "Together these used 3.4 vCPU-hours."]}}